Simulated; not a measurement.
{"formula": "LiY(CN2)2", "space_group": "Pbcn", "property": "elastic stiffness", "method": {"name": "r²SCAN, from the stresses under strains of about 1% with the atoms relaxed, at 0 K", "program": "dft", "known_error": "In our tests of r²SCAN on semiconductors and insulators without moments, the bulk modulus was typically 6% from the measured one (167 crystals), and the shear modulus 4%, mostly too high (57)."}, "notes": ["The constants are the independent ones, in Voigt's notation, with x along a and y in the plane of a and b.", "The first three moduli are a polycrystal's, as Hill's means of Reuss's and Voigt's bounds, and they give the sound speeds and the Debye temperature. The hydrostatic bulk modulus is a single crystal's, in the limit of zero pressure. The minimum conductivity is Cahill's estimate of what vibrations alone would carry in the same solid fully disordered, at high temperature, and isn't the crystal's.", "An elastically stable crystal can still have unstable vibrations.", "The remaining notes are on the crystal's structure and ground state.", "The gap in r²SCAN is typically 20 to 30% too narrow, by our tests."], "caution": "Some of these results are doubtful; see the notes after them.", "values": {"bulk_modulus_GPa": 39.8, "shear_modulus_GPa": 15.2, "young_modulus_GPa": 40.5, "poisson_ratio": 0.33, "elastically_stable": true, "elastic_constants_GPa": {"C11": 218, "C12": 20.9, "C13": 21.8, "C22": 33.5, "C23": 19.8, "C33": 69.7, "C44": 11.6, "C55": 5.6, "C66": 4.8}, "density_g_per_cm3": 2.78, "hydrostatic_bulk_modulus_GPa": 30.1, "bulk_modulus_bounds_GPa": [30.1, 49.5], "shear_modulus_bounds_GPa": [8.8, 21.6], "universal_anisotropy_index": 7.9, "bulk_over_shear_modulus": 2.62, "young_moduli_along_x_y_z_GPa": [203, 26.8, 57.6], "linear_compressibilities_along_x_y_z_per_TPa": [1.52, 24.9, 6.8], "longitudinal_sound_speed_km_per_s": 4.65, "transverse_sound_speed_km_per_s": 2.34, "mean_sound_speed_km_per_s": 2.62, "debye_temperature_K": 331, "minimum_lattice_thermal_conductivity_W_per_m_K": 0.93}, "structure": {"cell": {"a": 9.826, "b": 7.037, "c": 6.069}, "sites": [["Li", "4c", 0, 0.0999, 0.25], ["Y", "4c", 0, 0.6398, 0.25], ["C", "8d", 0.2465, 0.1105, 0.5788], ["N", "8d", 0.1281, 0.3967, 0.0726], ["N", "8d", 0.1229, 0.1169, 0.5846]], "relaxed_in": "r²SCAN", "starting_structure": "a calculated one from the Materials Project"}, "ground_state": {"method": "r²SCAN", "program": "dft", "energy_above_hull_meV_per_atom": 15, "magnetic_order": "none"}, "notes_on_the_results": {"notes": ["The crystal is so anisotropic that its polycrystal's moduli are only a rough guide.", "The remaining notes are on the crystal's structure and ground state.", "An estimate puts this formula's other structure higher. It rests on a stored DFT result in the DFT code's r²SCAN+rVV10, shifted by a fit to the scale of the DFT code's r²SCAN. Only the shift depends on a structure that a learned potential relaxed."]}, "run_times": {"this_property": ["r²SCAN relaxation in a fixed cell for the elastic constants, 7 runs (32 atoms, 48 k-points): from 11 s (1 step) to 26 s (7 steps) on 16 vCPUs (AMD EPYC), summing to 2.5 min."]}}